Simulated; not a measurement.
{"formula": "Co(OH)2", "space_group": "C2/m", "property": "one free layer's structure and bands, and the energy to peel it off the crystal", "method": {"name": "r²SCAN+U+rVV10 (U = 2.3 eV on Co), with HSE06 for the gap that is marked so", "program": "dft", "known_error": "Layers with moments or a Hubbard U are all but untested against measurement, and in our tests of r²SCAN+rVV10 on others its exfoliation energies lay within the wide scatter of measurements for three crystals and 35% under the one measurement for a fourth, the gaps of 11 monolayers were on average a fifth narrower than tunnelling spectra give on a substrate (which itself narrows them), and the ionisation energies of three dichalcogenides were within 0.15 eV of the usual values on a substrate, so that with the narrow gaps their affinities came out 0.4 to 0.6 eV too large, while wide-gap BN's ionisation energy was 1.5 eV too small. Those tests were all without HSE06."}, "notes": ["The layer's gap and levels depend on the Hubbard U, and on the program: in our tests on three such layers, two programs' gaps differed by 0.03 to 0.5 eV.", "The layer's values leave out spin–orbit coupling.", "The free layer keeps the order of spins that it has within the crystal, though the crystal as a whole is antiferromagnetic, and no other was tried.", "The shortest contact between the crystal's layers is H–H.", "The layer was relaxed with about 14 Å of vacuum between its images, keeping its symmetry, and wasn't tested for distortions or unstable vibrations. Its cell is converged to about 0.3% by its stress, with any steps made between relaxations in fixed cells.", "The space group and the ground state are the bulk crystal's, as are the sizes of the errors in the later notes, though their warnings about the method hold for the layer too.", "The remaining notes are on the crystal's structure and ground state.", "In our tests on oxides, the gap in r²SCAN with a U missed measured ones by 0.5 eV on average, and was about as often too wide as too narrow.", "r²SCAN+U+rVV10 can choose the wrong magnetic order, or give one to a crystal that really has none.", "With a U, an order of the d orbitals can distort a crystal far more than it really does."], "caution": "Some of these results are doubtful; see the notes after them.", "values": {"exfoliation_energy_meV_per_Å2": 40.6, "exfoliation_energy_meV_per_atom": 71, "layer_band_gap_eV": 2.21, "layer_gap_is_direct": true, "layer_valence_top_at": "Γ", "layer_conduction_bottom_at": "Γ", "layer_band_gap_hse06_eV": 2.86, "layer_ionisation_energy_eV": 3.25, "layer_electron_affinity_eV": 1.04, "layer_magnetic_order": "ferromagnetic", "layer_net_moment_μB_per_formula_unit": 3.0, "layer_thickness_between_outermost_nuclei_Å": 4.01, "layer_strain_when_freed_percent": -0.5, "layer_spacing_in_the_crystal_Å": 4.53, "shortest_contact_between_layers_Å": 1.89}, "structure": {"free_layer": {"layer_group_in_its_standard_setting": "c2/m11", "cell": {"a": 3.148, "b": 3.158, "gamma": 119.89}, "columns": ["element", "x", "y", "height_Å", "moment_within_its_sphere_μB"], "atoms": [["Co", 0.0, 0.0, 0.0, 2.63], ["O", 0.6615, 0.3229, -1.047, 0.04], ["O", 0.3385, 0.6771, 1.047, 0.04], ["H", 0.6523, 0.3045, -2.004, 0.0], ["H", 0.3477, 0.6955, 2.004, 0.0]], "relaxed_in": "r²SCAN+U+rVV10 (U = 2.3 eV on Co)"}, "bulk_crystal": {"cell": {"a": 5.503, "b": 3.165, "c": 4.53, "beta": 91.09}, "sites": [["Co", "2a", 0, 0, 0], ["O", "4i", 0.3349, 0, 0.7691], ["H", "4i", 0.3355, 0, 0.5563]], "relaxed_in": "r²SCAN+U+rVV10 (U = 2.3 eV on Co)", "starting_structure": "a calculated one from the Materials Project"}}, "ground_state": {"method": "r²SCAN+U+rVV10", "program": "dft", "energy_above_hull_meV_per_atom": 0, "magnetic_order": "antiferromagnetic"}, "notes_on_the_results": {"notes": ["In our tests on Mg(OH)₂ and LiOH, two hydroxides whose layers, like these, form no hydrogen bonds, r²SCAN+rVV10 gave about twice the RPA's exfoliation energy.", "Where the edges lie is less sure than the gap, since other valleys may come close.", "In HSE06, by the DFT code, at the same positions and without spin–orbit coupling, the layer's gap is 2.86 eV. The crystal's gap in HSE06 is 4.33 eV.", "The lowest empty level lies so near the vacuum's that it may be a diffuse state, which spreads out from the layer's faces. Its depth, and so the gap and the affinity, can depend much on the functional.", "Its electrons with a Hubbard U keep the orbitals that they fill in the crystal.", "The remaining notes are on the crystal's structure and ground state.", "The crystal's relaxation began in space group P-3m1 with 5 atoms in the primitive cell, and didn't keep that symmetry."]}, "run_times": {"this_property": ["r²SCAN+U+rVV10 single point, 7 runs (spin-polarised): from 8 s to 36 s (both of those: 10 atoms, 147 k-points) on 4 vCPUs (AMD EPYC), summing to 2.3 min.", "r²SCAN+U+rVV10 single point (10 atoms, 147 k-points, spin-polarised): 9 s on 16 vCPUs (AMD EPYC).", "r²SCAN+U+rVV10 relaxation in a fixed cell, 4 runs (5 atoms, 49 k-points, spin-polarised, cell with vacuum, 4 steps): 18 to 31 s each on 4 vCPUs (AMD EPYC), summing to 1.7 min.", "r²SCAN+U+rVV10 relaxation in a fixed cell (10 atoms, 147 k-points, spin-polarised, 4 steps): 16 s on 16 vCPUs (AMD EPYC).", "r²SCAN+U+rVV10 single point with band energies (5 atoms, 49 k-points, bands at 121 k-points, spin-polarised, cell with vacuum): 17 s on 16 vCPUs (AMD EPYC).", "r²SCAN+U+rVV10 single point with band energies (5 atoms, 49 k-points, bands at 12 k-points, spin-polarised, cell with vacuum): 16 s on 4 vCPUs (AMD EPYC).", "HSE06 single point with band energies, 2 runs (60 k-points, spin-polarised): 18 s (5 atoms, bands at 3 k-points, cell with vacuum) and 18 s (10 atoms, bands at 2 k-points) on 16 vCPUs (AMD EPYC).", "Together these used 38 vCPU-minutes."]}}